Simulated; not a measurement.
{"formula": "VMnB", "space_group": "P-62m", "property": "plasma frequency and Fermi velocity", "method": {"name": "r²SCAN", "program": "The DFT code and BoltzTraP2 26.3.1", "known_error": "In our tests on 28 metals, its plasma frequencies missed the measured ones by 13% in the median and were mostly too high, most of all in the magnets Fe and FeSn, at 1.7 and 2.6 times the measured."}, "notes": ["BoltzTraP2 interpolated the bands from 192 irreducible k-points. The sums over the Fermi surface are at 300 K, without spin–orbit coupling. The plasma frequency is Drude's, unscreened. All electrons are taken to have one mean free path λ, which isn't calculated. Correlations that make electrons heavier are left out."], "values": {"plasma_frequency_eV": 2.28, "rms_fermi_velocity_1e5_m_per_s": 2.65, "resistivity_times_mean_free_path_1e-16_ohm_m2": 26.0, "lowest_plasma_frequency_eV": 1.98, "highest_plasma_frequency_eV": 2.78, "resistivity_times_mean_free_path_along_best_axis_1e-16_ohm_m2": 16.1, "resistivity_times_mean_free_path_along_worst_axis_1e-16_ohm_m2": 37.4}, "structure": {"cell": {"a": 5.844, "c": 2.867}, "sites": [["V", "3f", 0.4098, 0, 0], ["Mn", "3g", 0.7459, 0, 0.5], ["B", "1a", 0, 0, 0], ["B", "2d", "1/3", "2/3", 0.5]], "relaxed_in": "r²SCAN", "starting_structure": "a calculated one from the Open Quantum Materials Database"}, "ground_state": {"method": "r²SCAN", "program": "dft", "energy_above_hull_meV_per_atom": 69, "magnetic_order": "none"}, "notes_on_the_results": {"notes": ["The plasma frequency is 1.98 eV in the ab plane and 2.78 along c, with a root mean square of 2.28. On their own k-mesh, these sums have 0.27 states per eV and atom at the Fermi level.", "The resistivity times λ is 37.4 × 10⁻¹⁶ Ω m² in the ab plane and 16.1 along c, with a harmonic mean of 26.0."]}, "run_times": {"this_property": ["r²SCAN single point with band energies, 2 runs (9 atoms, 686 k-points): 20 s (bands at 192 k-points) and 21 s (bands at 90 k-points) on 4 vCPUs (AMD EPYC).", "r²SCAN single point with band energies (9 atoms, 686 k-points, bands at 320 k-points): 15 s on 16 vCPUs (AMD EPYC).", "BoltzTraP2, band interpolation and Boltzmann transport, 2 runs (9 atoms, 5 bands): 3 s (90 irreducible k-points) and 4 s (192 irreducible k-points) on 4 vCPUs (Intel Xeon).", "Together these used 7.2 vCPU-minutes."]}}